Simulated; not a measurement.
{"material": "Fm-3m Rh₂P(100) on P4/mmm CoPt(001)", "family": "joints between two conductors", "design": {"substrate": "CoPt", "film": "Rh2P", "fit": 1}, "method": "One abrupt interface between two stoichiometric slabs in vacuum, at 0 K, with the film strained to the substrate. Indices are on the axes of each space group's standard setting. Each crystal was relaxed beforehand in r²SCAN+rVV10 in VASP. The learned potential PET-MAD ranked its faces and endings, and with D3 chose the arrangement, and but for magnetic metals and some other magnets set the film's thinning and inner displacements and each slab's far face, which DFT holds as they are. r²SCAN+rVV10 in our DFT code (PAW, 480 eV, dipole correction) relaxed up to 6 Å on each side of the interface, and the same atoms of each slab alone, for up to three pairs of endings. The values are those of the pair with the highest work of separation less the cost of its two cuts, which is the potential's less what the bare slabs gain in DFT.", "check_against_measurements": {"summary": "The works were compared with published values for 30 pairs. The 6 pairs of solid elements, whose values rest on estimated surface energies, were 0.27 J/m² off (root mean square), but the 24 of a metal on a carbide, nitride or boride, mostly measured as liquid drops and then raised by 28% (the median by which the solid metals' calculated surface energies exceed their liquids' measured surface tensions), were 1.3 J/m² too high on average, and their differences hardly beat predicting none (1.15 against 1.26 J/m²). The work functions of 41 faces, nearly all of elements, were 0.31 eV off, and 0.11 eV too low on average. Works between other compounds, and the distance, are unchecked. About a fifth of the library was added after this comparison: most of its magnets, ordered alloys and semimetals, every crystal of over 24 atoms, and those with Pr, Nd or a noble gas.", "properties": {"work of separation": {"bar": "missed, with an error in a change of 1.18 J/m², against a bar of 0.45 and 1.44 for predicting no change", "least_change_taken_as_resolved": "1.45 J/m²"}, "contact potential": {"bar": "missed, with an error in a change of 0.41 eV, against a bar of 0.30 and 0.82 for predicting no change", "least_change_taken_as_resolved": "0.45 eV"}}}, "warnings": ["Nothing tests how far the two crystals would react in time, or whether this interface could be grown. Other faces, endings or oxygen contents can give very different values."], "substrate": {"formula": "CoPt", "space_group": "P4/mmm", "lattice_lengths_A": [2.672, 2.672, 3.711], "face": "(001)", "cells_in_the_ending": 1, "outer_planes_before_relaxing": "Co, Pt at 1.9 Å", "on_the_relaxed_bare_face": "each element's outermost atom lies at a depth of 0.0 Å for Co and 1.8 Å for Pt", "bare_work_function_eV": 4.5}, "film": {"formula": "Rh2P", "space_group": "Fm-3m", "lattice_lengths_A": [5.498, 5.498, 5.498], "face": "(100)", "cells_in_the_ending": 1, "outer_planes_before_relaxing": "Rh₂, P at 1.4 Å, Rh₂ at 2.7 Å", "on_the_relaxed_bare_face": "each element's outermost atom lies at a depth of 0.0 Å for Rh and 1.3 Å for P", "note": "The lattice lengths are the unstrained crystal's, and the bare levels the strained film's.", "bare_work_function_eV": 4.82}, "fit": "1 cell of Rh₂P(100) on 2 of CoPt(001), with [01-1] along [110], in 14.3 Å² and 31 atoms; the film is strained by −2.8% and −2.8% in the plane and +1.3% along its normal", "values": {"work_of_separation_J_per_m2": 5.56, "shortest_distance_across_A": 2.57, "contact_potential_eV": 0.32}, "standard_errors": {}, "definitions": {"work_of_separation_J_per_m2": "The energy to part the interface into two relaxed slabs, with the film still strained.", "shortest_distance_across_A": "The shortest distance between an atom of the substrate and one of the film.", "contact_potential_eV": "The film's work function less the substrate's, on the bare faces that join."}, "search": ["the learned potential PET-MAD, with D3's dispersion, relaxed 32 placings of 4 pairs of endings, and has a work of separation of 5.96 J/m² for this one", "CoPt ends, before relaxing and in one cell of its face, in Co, Pt at 1.9 Å", "Rh₂P ends, before relaxing and in one cell of its face, in Rh₂, P at 1.4 Å, Rh₂ at 2.7 Å", "the potential has no spin, and was given Ni in place of Co", "in the search, ferromagnetic CoPt kept its bulk's structure throughout"], "other_endings": ["in the same DFT with CoPt ending in Pt, Co at 1.9 Å, which ranks 0.78 J/m² behind: contact potential −0.41 eV and work of separation 4.70 J/m², with a bare work function of 5.23 eV for CoPt and Rh–Pt nearest across (its joined cell's furthest atom, of Pt, moved 0.06 Å)", "in the same DFT with Rh₂P ending in P, Rh₂ at 1.4 Å, P at 2.7 Å, which ranks 1.70 J/m² behind: contact potential +0.36 eV and work of separation 3.87 J/m², with a bare work function of 4.85 eV for Rh₂P and P–Co nearest across (its joined cell's furthest atom, of Co, moved 0.04 Å)"], "bonding": "shortest distance across 2.57 Å (Rh–Co, the film's atom first); contacts within 1.17 times their covalent radii and 0.7 Å of both atoms' shortest: Rh–Co 56.0 per nm² at 2.57–2.61 Å", "structure": {"cell_A": [[2.672, 2.672, 0.0], [-2.672, 2.672, 0.0], [0.0, 0.0, 40.32]], "symbols": "Pt Co Pt Co Pt Co Pt Co Pt Co Pt Co Pt Co Pt Co P Rh Rh P Rh Rh P Rh Rh P Rh Rh P Rh Rh", "substrate_atoms": 16, "positions_from_the_learned_potential_A": [[1.34, 1.34, 6.6], [0.0, 0.0, 8.46], [1.34, 1.34, 10.31], [0.0, 0.0, 12.17], [1.34, 1.34, 14.02], [0.0, 0.0, 15.88], [1.34, 1.34, 17.73], [0.0, 0.0, 19.59], [-1.34, 1.34, 6.6], [0.0, 2.67, 8.46], [-1.34, 1.34, 10.31], [0.0, 2.67, 12.17], [-1.34, 1.34, 14.02], [0.0, 2.67, 15.88], [-1.34, 1.34, 17.73], [0.0, 2.67, 19.59], [0.0, 2.67, 33.72], [-1.34, 4.01, 32.44], [-1.33, 1.33, 32.44], [0.0, 5.34, 31.04], [1.34, 4.0, 29.64], [-1.34, 4.01, 29.64], [0.0, 2.67, 28.27], [-1.34, 4.01, 26.88], [1.34, 4.01, 26.88], [-0.0, 0.0, 25.5], [1.34, 4.01, 24.12], [-1.34, 4.01, 24.12], [0.0, 2.67, 22.73], [-1.33, 4.01, 21.36], [-1.34, 1.34, 21.36]], "relaxed_positions_A": [[1.34, 1.34, 6.6], [0.0, 0.0, 8.46], [1.34, 1.34, 10.31], [0.0, 0.0, 12.17], [1.34, 1.34, 14.02], [0.0, -0.0, 15.87], [1.34, 1.34, 17.72], [0.0, -0.0, 19.6], [-1.34, 1.34, 6.6], [0.0, 2.67, 8.46], [-1.34, 1.34, 10.31], [0.0, 2.67, 12.17], [-1.34, 1.34, 14.02], [0.0, 2.67, 15.87], [-1.34, 1.34, 17.72], [0.0, 2.67, 19.53], [0.0, 2.67, 33.74], [-1.34, 4.01, 32.46], [-1.33, 1.34, 32.46], [0.0, 5.34, 31.06], [1.34, 4.01, 29.66], [-1.33, 4.01, 29.66], [0.0, 2.67, 28.29], [-1.33, 4.01, 26.9], [1.34, 4.01, 26.9], [0.0, -0.0, 25.51], [1.34, 4.01, 24.12], [-1.33, 4.01, 24.12], [0.0, 2.67, 22.74], [-1.33, 4.01, 21.33], [-1.33, 1.34, 21.33]], "largest_force_eV_per_A": 0.055}, "run_times": ["structure search with the learned potential PET-MAD and D3 (31 atoms): 79 s on 16 vCPUs (AMD EPYC).", "r²SCAN+rVV10 relaxation of a slab in our DFT code, 7 runs (15 to 31 atoms): 35 to 515 s each on 16 vCPUs (AMD EPYC, Intel Xeon).", "r²SCAN+rVV10 single point of a slab in our DFT code, 7 runs (15 to 31 atoms): 22 to 514 s each on 16 vCPUs (AMD EPYC, Intel Xeon)."]}